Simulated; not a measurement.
{"material": "amorphous Nb₅₉Ti₄₁ oxide", "family": "optical oxide films and glasses", "design": {"base": "Ti", "second": "Nb", "second_percent": 59, "third": null, "third_percent": 0, "fourth": null, "fourth_percent": 0}, "nominal_atomic_percent": {"Nb": 17.91, "O": 69.65, "Ti": 12.44}, "method": "One cell of this glass, which learned potentials quenched from the melt and DFT then relaxed. One cell's values scatter about the glass's. Springs kept the hot anions from pairing. So fast a quench leaves more disorder than a real glass has, and the composition may really crystallise or unmix. VASP then calculated the cells in r²SCAN+rVV10 at one k-point, without spin. A cell counts as relaxed if no force is over 0.15 eV/Å. A learned potential proposes how the ions follow a strain or a field, and directions in which it slides are pinned. That can leave one cell's modulus a fifth too high. The moduli are Voigt's averages, an upper bound. Neighbours are counted within 1.32 times the cation's usual distance to its three nearest anions, and their means are over the cations. The mean bond length averages each kind of bond's median. The formation energy is from the elements' crystals and molecules, whose runs had their own cutoff and k-meshes, with no correction. The electrons' responses are plain r²SCAN's. The spectrum is of independent electrons on a finer mesh, with the empty bands raised by HSE06's shift. Tauc's line is fitted where α is 30,000 to 200,000 per cm, and no gap is given where it ends well below the cells' lowest transitions. The index is at 633 nm, from ε∞ in a finite field, with that spectrum's dispersion.", "check_against_measurements": {"summary": "Against measurements on dense films and bulk glasses of oxides and oxynitrides, this method's mean error, and its root-mean-square error in a change, were: density 1% low and 5% (45 cases); Young's modulus 18% low and 21% (29 cases); index 1% high and 3% (34 cases); dielectric constant κ 3% low and 37% (76 cases); Tauc gap 13% low and 23% (31 cases, and 1 with no value). Over amorphous materials of all sorts, they were 1% high and 2% for 50 bond lengths, and 1% high and 13% for 53 coordination numbers. No formation energy or thermal conductivity was compared.", "properties": {"density": {"bar": "met", "least_change_taken_as_resolved": "12%"}, "Young's modulus": {"bar": "missed, with an error in a change of 21% (23% among films), against a bar of 11% and 64% for predicting no change", "least_change_taken_as_resolved": "26%"}, "refractive index": {"bar": "missed, with an error in a change of 4.1% among films, against a bar of 3.5% and 19% for predicting no change", "least_change_taken_as_resolved": "7%"}, "dielectric constant κ": {"bar": "missed, with an error in a change of 37% (45% among films), against a bar of 15% and 90% for predicting no change", "least_change_taken_as_resolved": "57%"}, "Tauc gap": {"bar": "missed, with an error in a change of 23%, against a bar of 9% and 39% for predicting no change", "least_change_taken_as_resolved": "26%"}, "mean bond length": {"bar": "missed, with an error in a change of 2.7% among films, against a bar of 2% and 22% for predicting no change", "least_change_taken_as_resolved": "4%"}, "mean coordination number": {"bar": "missed, with an error in a change of 13% (15% among films), against a bar of 10% and 69% for predicting no change", "least_change_taken_as_resolved": "17%"}}}, "atoms_in_the_cell": {"Nb": 18, "O": 69, "Ti": 12}, "density_g_per_cm3": 4.374, "youngs_modulus_gpa": 88.747, "mean_coordination": 5.633, "mean_bond_length_angstrom": 1.933, "formation_energy_ev_per_atom": -3.0, "static_dielectric_constant": 28.582, "refractive_index": 2.316, "tauc_gap_ev": 4.143, "bulk_modulus_gpa": 54.072, "shear_modulus_gpa": 36.18, "electronic_dielectric_constant": 5.061, "hse06_gap_between_levels_at_gamma_ev": 4.254, "failures": [], "structure_from_the_learned_potential": {"cubic_cell_side_angstrom": 10.802, "positions_angstrom": {"Nb": [[5.161, 0.033, 1.681], [5.063, 8.273, 7.821], [8.007, 7.104, 3.891], [7.284, 4.167, 1.141], [3.575, 7.173, 0.008], [7.057, 7.658, 1.038], [4.929, 2.398, 6.56], [7.641, 3.876, 5.597], [1.765, 1.908, 6.148], [8.716, 6.216, 8.848], [3.314, 4.719, 4.4], [0.742, 5.112, 1.942], [3.835, 1.077, 9.77], [6.887, 10.041, 5.807], [9.804, 9.081, 6.75], [10.198, 2.102, 4.217], [0.12, 5.205, 5.036], [10.641, 3.635, 10.123]], "O": [[1.552, 5.665, 3.707], [2.698, 8.388, 1.102], [1.862, 10.752, 6.337], [3.551, 0.348, 0.774], [8.269, 2.093, 4.858], [4.62, 1.136, 7.994], [6.347, 7.615, 3.199], [7.943, 7.453, 10.214], [5.368, 6.957, 0.811], [9.546, 0.729, 3.139], [7.529, 3.277, 2.694], [10.68, 1.883, 6.102], [7.224, 10.493, 3.881], [8.59, 10.512, 6.462], [7.127, 5.127, 9.749], [2.733, 5.789, 1.375], [9.927, 4.484, 0.87], [5.682, 0.775, 10.451], [5.502, 6.464, 7.748], [3.602, 3.793, 2.847], [3.362, 8.771, 7.297], [7.328, 5.504, 4.681], [2.186, 7.38, 9.547], [3.326, 2.779, 10.277], [10.75, 9.153, 5.134], [4.614, 9.365, 2.617], [2.68, 5.674, 7.554], [6.442, 9.51, 7.669], [8.417, 0.495, 9.149], [1.242, 4.606, 9.272], [0.703, 9.598, 2.583], [7.97, 2.774, 10.758], [9.566, 3.966, 5.469], [3.56, 1.822, 5.403], [7.076, 0.98, 1.829], [2.443, 10.74, 9.189], [9.448, 4.249, 8.912], [10.653, 10.318, 8.025], [5.407, 8.68, 5.552], [3.816, 5.275, 10.08], [4.778, 3.662, 8.255], [1.668, 3.821, 5.318], [4.266, 4.218, 5.908], [9.838, 6.295, 3.939], [6.043, 3.1, 4.755], [6.8, 3.159, 7.164], [1.144, 1.119, 4.131], [10.418, 6.547, 9.415], [8.869, 7.769, 7.701], [8.644, 8.448, 2.36], [10.722, 3.668, 3.248], [1.529, 3.73, 0.924], [7.815, 5.34, 7.244], [4.666, 8.395, 9.636], [6.007, 0.857, 5.774], [6.724, 9.533, 1.065], [0.304, 6.83, 1.367], [0.197, 9.439, 10.526], [0.037, 1.768, 9.991], [4.049, 6.416, 4.18], [2.798, 8.967, 4.386], [2.334, 2.657, 7.738], [9.056, 0.065, 0.634], [4.994, 1.248, 3.088], [0.789, 8.179, 7.466], [8.156, 8.305, 5.28], [0.149, 5.944, 6.672], [7.779, 5.944, 1.791], [5.465, 3.989, 0.992]], "Ti": [[4.45, 8.217, 4.052], [1.859, 9.695, 7.801], [0.869, 8.577, 1.125], [6.72, 1.67, 3.668], [6.253, 4.825, 8.218], [8.398, 10.315, 2.283], [1.323, 9.99, 4.243], [7.558, 1.028, 10.628], [10.12, 0.095, 9.761], [1.149, 6.516, 8.292], [3.522, 4.157, 0.915], [3.012, 4.298, 8.601]]}}, "structure_relaxed_by_dft": {"cubic_cell_side_angstrom": 10.835, "positions_angstrom": {"Nb": [[5.192, 0.016, 1.69], [5.081, 8.304, 7.859], [8.047, 7.14, 3.901], [7.291, 4.192, 1.121], [3.565, 7.195, 0.001], [7.068, 7.672, 1.039], [4.933, 2.41, 6.587], [7.661, 3.894, 5.61], [1.787, 1.894, 6.15], [8.753, 6.235, 8.893], [3.323, 4.721, 4.408], [0.726, 5.16, 1.968], [3.854, 1.079, 9.805], [6.914, 10.087, 5.826], [9.839, 9.109, 6.786], [10.228, 2.105, 4.227], [0.122, 5.207, 5.054], [10.679, 3.662, 10.181]], "O": [[1.561, 5.678, 3.721], [2.692, 8.413, 1.101], [1.862, 10.789, 6.378], [3.585, 0.316, 0.763], [8.294, 2.109, 4.85], [4.656, 1.154, 8.035], [6.37, 7.614, 3.229], [7.962, 7.468, 10.247], [5.368, 6.998, 0.798], [9.585, 0.716, 3.148], [7.508, 3.278, 2.674], [10.723, 1.885, 6.099], [7.251, 10.531, 3.895], [8.622, 10.544, 6.484], [7.142, 5.138, 9.8], [2.741, 5.827, 1.386], [9.932, 4.507, 0.884], [5.71, 0.786, 10.498], [5.511, 6.488, 7.799], [3.577, 3.805, 2.841], [3.375, 8.8, 7.312], [7.384, 5.516, 4.706], [2.211, 7.419, 9.543], [3.343, 2.784, 10.317], [10.795, 9.177, 5.169], [4.635, 9.384, 2.636], [2.696, 5.7, 7.564], [6.476, 9.523, 7.683], [8.453, 0.498, 9.18], [1.24, 4.606, 9.251], [0.698, 9.621, 2.618], [7.991, 2.774, 10.808], [9.596, 3.974, 5.488], [3.576, 1.801, 5.407], [7.119, 0.966, 1.831], [2.453, 10.793, 9.211], [9.472, 4.281, 8.973], [10.682, 10.35, 8.063], [5.433, 8.723, 5.553], [3.79, 5.295, 10.113], [4.793, 3.688, 8.285], [1.672, 3.837, 5.333], [4.266, 4.213, 5.932], [9.874, 6.267, 3.91], [6.069, 3.118, 4.761], [6.8, 3.193, 7.177], [1.156, 1.114, 4.149], [10.465, 6.563, 9.443], [8.914, 7.79, 7.735], [8.663, 8.463, 2.376], [10.767, 3.671, 3.262], [1.495, 3.799, 0.89], [7.843, 5.365, 7.296], [4.668, 8.441, 9.664], [6.037, 0.873, 5.81], [6.74, 9.554, 1.083], [0.291, 6.864, 1.372], [0.236, 9.49, 10.566], [0.03, 1.796, 10.025], [4.054, 6.421, 4.201], [2.813, 8.991, 4.412], [2.387, 2.657, 7.729], [9.083, 0.045, 0.632], [5.031, 1.246, 3.086], [0.787, 8.21, 7.502], [8.196, 8.322, 5.307], [0.145, 5.969, 6.69], [7.774, 5.959, 1.794], [5.462, 4.035, 0.982]], "Ti": [[4.474, 8.23, 4.07], [1.881, 9.711, 7.843], [0.868, 8.619, 1.145], [6.755, 1.692, 3.662], [6.274, 4.845, 8.257], [8.432, 10.345, 2.301], [1.334, 10.014, 4.276], [7.582, 1.027, 10.662], [10.156, 0.109, 9.797], [1.156, 6.528, 8.294], [3.523, 4.183, 0.904], [3.019, 4.308, 8.607]]}}, "run_times": ["melt and quench on the learned potential PET-MAD-S 1.6 (with VASP's single points, to correct its pressure), 6 runs (99 to 102 atoms): 5,474 to 8,962 s each on 4 vCPUs (AMD EPYC).", "r²SCAN+rVV10 relaxation in VASP, 6 runs (99 to 102 atoms): 415 to 2,727 s each on 16 vCPUs (AMD EPYC, Intel Xeon).", "r²SCAN response to a field in VASP, 4 runs (99 to 102 atoms): 1,986 to 4,565 s each on 16 vCPUs (AMD EPYC, Intel Xeon).", "r²SCAN+rVV10 force constants in VASP, 4 runs (99 to 102 atoms): 733 to 2,877 s each on 16 vCPUs (AMD EPYC, Intel Xeon).", "r²SCAN+rVV10 elastic constants in VASP, 6 runs (99 to 102 atoms): 1,219 to 2,781 s each on 16 vCPUs (AMD EPYC, Intel Xeon).", "HSE06 levels in VASP, 4 runs (99 to 102 atoms): 202 to 383 s each on 16 vCPUs (AMD EPYC, Intel Xeon).", "r²SCAN optical spectrum in VASP, 4 runs (99 to 102 atoms): 612 to 1,325 s each on 16 vCPUs (AMD EPYC, Intel Xeon)."]}